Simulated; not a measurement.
{"formula": "Zr5Si3Sb", "space_group": "P6_3/mcm", "property": "electric field gradients and quadrupole couplings", "method": {"name": "r²SCAN", "program": "dft", "known_error": "In our tests on 74 crystals, 83 quadrupole couplings of various elements lay typically 10% from the measured ones, and within 25% four times in five, though small ones can be far off."}, "notes": ["The gradients are for atoms at rest. Vzz is the tensor's principal value of largest size. A coupling is the size of eQVzz/h, for the isotope's tabulated quadrupole moment Q (Stone, IAEA, INDC(NDS)-0833, 2021). A site's number counts its element's sites in the structure's order.", "Spin–orbit coupling is left out, which can move the gradients at and beside Sb. In our tests it moved some heavy elements' by next to nothing, and Bi's in Bi₂Se₃ by over half."], "caution": "Some of these results are doubtful; see the notes after them.", "values": {"sites": {"Zr1": {"Vzz_1e21_V_per_m2": 2.64, "asymmetry": 0.0, "isotope": "91Zr", "quadrupole_coupling_size_MHz": 11.2, "highest_NQR_line_MHz": 3.37}, "Zr2": {"Vzz_1e21_V_per_m2": 3.74, "asymmetry": 0.27, "isotope": "91Zr", "quadrupole_coupling_size_MHz": 15.9, "highest_NQR_line_MHz": 4.7}, "Si": {"Vzz_1e21_V_per_m2": 1.87, "asymmetry": 0.43}, "Sb": {"Vzz_1e21_V_per_m2": 27.4, "asymmetry": 0.0, "Vzz_axis": "along c (towards a neighbouring Sb)", "isotope": "121Sb", "quadrupole_coupling_size_MHz": 360, "highest_NQR_line_MHz": 108}}}, "structure": {"cell": {"a": 8.38, "c": 5.785}, "sites": [["Zr", "4d", "1/3", "2/3", 0], ["Zr", "6g", 0.2892, 0, 0.25], ["Si", "6g", 0.611, 0, 0.25], ["Sb", "2b", 0, 0, 0]], "relaxed_in": "r²SCAN", "starting_structure": "a guess, made by putting other elements into a known structure and scaling its cell"}, "ground_state": {"method": "r²SCAN", "program": "dft", "energy_above_hull_meV_per_atom": 214, "magnetic_order": "none"}, "notes_on_the_results": {"notes": ["By Löwdin's projections, Sb's p orbital along the axis of Vzz holds 1.01 electrons, and the two across it 1.24 each on average. These counts move charge from anions to cations, so they compare only between sites with like neighbours, and to about 0.03 electron. In our tests such counts followed large changes of a gradient, but not always those of about 10%.", "At Zr1, Zr2 and Si, a coarser mesh of k-points may change the gradient by up to a quarter, or by 0.04 × 10²¹ V/m² where it is small.", "The remaining notes are on the crystal's structure and ground state.", "The crystal's relaxation moved far from the starting structure."]}, "run_times": {"this_property": ["r²SCAN single point with electric field gradients (18 atoms, 704 k-points): 13 s on 16 vCPUs (AMD EPYC).", "r²SCAN single point with electric field gradients (18 atoms, 324 k-points): 29 s on 4 vCPUs (AMD EPYC).", "r²SCAN single point (18 atoms, 324 k-points): 44 s on 4 vCPUs (AMD EPYC).", "Together these used 8.3 vCPU-minutes."]}}